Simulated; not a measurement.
{"formula": "Ho3Tl5", "space_group": "Cmcm", "property": "plasma frequency and Fermi velocity", "method": {"name": "r²SCAN", "program": "Our DFT code and BoltzTraP2 26.3.1", "known_error": "In our tests on 28 metals, its plasma frequencies missed the measured ones by 13% in the median and were mostly too high, most of all in the magnets Fe and FeSn, at 1.7 and 2.6 times the measured."}, "notes": ["BoltzTraP2 interpolated the bands from 1565 irreducible k-points. The sums over the Fermi surface are at 300 K, without spin–orbit coupling. The plasma frequency is Drude's, unscreened. All electrons are taken to have one mean free path λ, which isn't calculated. Correlations that make electrons heavier are left out.", "The remaining notes are on the crystal's structure and ground state.", "Ho is calculated as trivalent, with its 4f electrons held in the core, so their moment and levels are left out. Its PAW file is pslibrary's, regenerated with an added f projector that was set by agreement with VASP.", "The ground state's values with spin–orbit coupling are our DFT code's without it, plus the changes that VASP finds in r²SCAN, since our DFT code can't add it with our PAW files that hold 4f electrons in the core."], "values": {"plasma_frequency_eV": 3.33, "rms_fermi_velocity_1e5_m_per_s": 4.93, "resistivity_times_mean_free_path_1e-16_ohm_m2": 23.3, "lowest_plasma_frequency_eV": 3.15, "highest_plasma_frequency_eV": 3.5, "resistivity_times_mean_free_path_along_best_axis_1e-16_ohm_m2": 21.7, "resistivity_times_mean_free_path_along_worst_axis_1e-16_ohm_m2": 24.6}, "structure": {"cell": {"a": 9.955, "b": 8.057, "c": 10.424}, "sites": [["Ho", "4c", 0, 0.1147, 0.25], ["Ho", "8e", 0.2946, 0, 0], ["Tl", "4c", 0, 0.5032, 0.25], ["Tl", "8f", 0, 0.197, 0.5373], ["Tl", "8g", 0.2212, 0.7922, 0.25]], "relaxed_in": "r²SCAN", "starting_structure": "a calculated one from the Materials Project"}, "ground_state": {"method": "r²SCAN", "program": "our DFT code", "energy_above_hull_meV_per_atom": 0, "magnetic_order_without_4f_moments": "none"}, "notes_on_the_results": {"notes": ["The plasma frequency is 3.50 eV along a, 3.32 along c and 3.15 along b, with a root mean square of 3.33. On their own k-mesh, these sums have 0.46 states per eV and atom at the Fermi level.", "The resistivity times λ is 21.7 × 10⁻¹⁶ Ω m² along a, 23.6 along c and 24.6 along b, with a harmonic mean of 23.3."]}, "run_times": {"this_property": ["Our DFT code, r²SCAN single point with band energies, 9 runs (16 atoms, 108 k-points): from 14 s (bands at 42 k-points) to 2.2 min (bands at 1,565 k-points) on 16 vCPUs (AMD EPYC), summing to 7.3 min.", "BoltzTraP2, band interpolation and Boltzmann transport, 5 runs (16 atoms, 9 bands): from 3 s (42 irreducible k-points) to 20 s (1,565 irreducible k-points) on 4 vCPUs (AMD EPYC), summing to 37 s.", "Together these used 2.0 vCPU-hours."]}}